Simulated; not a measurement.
{"property": "core-level binding energies and their shifts (XPS)", "surface": "bare Mo(110)", "species": "SiH3(NSi2H6) (trisilylamine), after a reaction on the surface. It is split into H7NSi3 (bonded to the surface's Mo) and 2 × H (bonded to the surface's Mo). Within the adsorbate 2 Si–H bonds opened.", "structure_from": "r²SCAN+rVV10 in our DFT code relaxed it, after a search with a learned potential. That search was for the whole adsorbate and met this product on the way, so other products may lie lower, and the barrier to it wasn't calculated. In that functional it lies at -6.70 eV from the clean slab and the free adsorbate.", "series": ["Core levels of the products of the adsorption of the monoaminosilanes on bare Mo(110), changing the amino group", "Core levels of the products of the adsorption of SiH3(NSi2H6) on the close-packed faces of bare metals, changing the metal", "Core levels of the products of the adsorption of SiH3(NSi2H6) on the metals, nitrides and oxides that meet in selective deposition, changing the surface"], "slab": "The slab was cut from the bulk crystal, with 4 atomic layers. The lowest 2 are held at the bulk's places. Here its cell has 64 Mo, 3 Si, 9 H and N in all, on 1.12 nm², which makes 0.89 of the added species per nm².", "definition": "A binding energy is the energy that takes one electron out of that atom's core shell, with the other electrons relaxed and the nuclei held, as in the main line of an X-ray photoelectron spectrum (XPS). It counts from the Fermi level. For a shift from a gas, the clean face's work function is added. A shift is this line less the other, so that a positive one is a higher binding energy. Its initial-state part is the change in the depth of the shell's Kohn–Sham level without a hole, and its final-state part is the rest, which is negative where the hole is better screened. Satellites, multiplets and vibrations are left out.", "method": "Plane-wave PAW DFT in VASP 6.6.1, in r²SCAN, RPBE and PBEsol, all on that one structure, with a cutoff of 450 eV, real-space projectors, Gaussian smearing of 0.15 eV, a Γ-centred 3×3 mesh, and the Coulomb kernel cut off across the vacuum. The PAW files are Mo_sv, Si_GW, H and N_GW. Each energy is the difference of two self-consistent total energies, with and without the hole (ΔSCF). The hole is spherical and has no spin, and the rest of the core is frozen. The runs have no spin. The electron goes to the Fermi level. Our own classical correction, for a charge and its mirror image with the calculated dipole, takes out the repulsion of the hole's periodic images. Charges are Bader's, from critic2, and count the hole's own. They're only a rough guide to a shift, since a hole makes its atom's basin swell, and the border between two atoms of one element moves easily. So a species' gain of Bader electrons overstates what the hole draws from the slab, most of all where its atom is bonded to the surface. A bond here is a distance within about 0.4 Å of the sum of two covalent radii. For H that is 0.3 Å, but one of the species' that bridges to the surface stays bonded until it's about a fifth further off than in the free molecule.", "scale": "The calculation gives only differences, so each functional is made to match one measured line of each element, which no shift depends on: Si 2p3/2 at 107.1 eV in SiH4 gas (our estimate from the 107.3 eV that Ozaki et al., 2016 give for Si 2p, which we take for the doublet's centre); N 1s at 405.52 eV in NH3 gas (as given by Jana and Herbert, 2023); Mo 3d5/2 at 227.9 eV from the Fermi level in molybdenum (as given by the X-Ray Data Booklet).", "known_errors": "Our lab check was on faces of metals, clean and with atoms or small molecules. r²SCAN missed 19 measured shifts of the substrate's own top atoms by 0.07 eV on average, or 20% of their mean size (RPBE by 0.06 eV and PBEsol by 0.06 eV), and by 0.1 at most, and had the right sign in 15 of the 15 of 0.2 eV or more. It missed 34 binding energies by 0.20 eV on average, or 0.05% (RPBE by 0.26 eV and PBEsol by 0.27 eV), and by 0.7 at most. In a change of those from one species or surface to another it missed by 0.29 eV, or 23% of the changes' mean size. That met our own marks. It had no case like this one, with such a species on this sort of substrate, so these values' errors may be larger. On the molecules by which we chose the PAW files, r²SCAN's shifts differed on average from those of all-electron PySCF, whose whole core relaxes, by 0.18 eV for Si (7%; 6 molecules; 0.11 eV in the final-state part alone), 0.04 eV for N (1%; 8 molecules; 0.02 eV in the final-state part alone) and 0.17 eV for Mo (3%; 4 molecules; 0.04 eV in the final-state part alone). In tests on Al, Cu or Ru, a line moved by 0.02 eV on average and 0.07 at most with the holes twice as far apart, at the same coverage (6 holes, in PBEsol); by 0.01 eV on average and 0.02 at most with a finer k-mesh (6 holes, in PBEsol); by 0.04 eV on average and 0.14 at most with a cutoff of 600 eV and exact projectors (6 holes, in r²SCAN). At the top of a tall species the holes' distance moved one by 0.11 eV. No thicker slab of a metal was tested. No shift of a surface species from a free molecule was checked against measurements, and such a one also has the error of the face's vacuum level. The lines are for this coverage, and include the field of the species in the other cells. In three PBEsol tests outside metals, a quarter of the coverage moved a line by 0.14 to 0.37 eV, or 14 to 27% of the species' change to the vacuum level. A line also depends on its structure: bonds 0.02 Å shorter moved one molecule's Hf 4f by 0.22 eV.", "substrate": {"about": "Its own lines are of a hole in a supercell of 64 atoms of the bulk crystal, at the slab's calculated lattice. The scales' crystals have lattices of their own, so even a pure metal's line can differ a little from the one that sets its scale.", "binding_energy_eV": {"Mo 3d5/2": {"r²SCAN": 227.9, "RPBE": 227.9, "PBEsol": 227.9}}, "clean_face's_work_function_eV": {"r²SCAN": 4.63, "RPBE": 4.45, "PBEsol": 4.74}, "work_function_with_the_species_in_r²SCAN_eV": 4.5}, "lines": [{"line": "Si 2p3/2", "atom": "Si1", "which_is": "Si in H7NSi3, bonded to 2 H and N, and to 2 Mo of the surface", "atoms_like_it_with_itself": 2, "bond_lengths_ang": {"H": [1.49, 1.62], "N": [1.81], "surface Mo": [2.56, 2.62]}, "height_over_the_clean_face's_outermost_heavy_atom_ang": 2.1, "binding_energy_eV": {"r²SCAN": 100.07, "RPBE": 100.1, "PBEsol": 100.12}, "shifts": [{"from": "free SiH3(NSi2H6)'s Si bonded to 3 H and N", "eV": {"r²SCAN": -2.45, "RPBE": -2.54, "PBEsol": -2.25}, "initial-state_part_in_r²SCAN_eV": 0.79, "final-state_part_in_r²SCAN_eV": -3.24}], "in_r²SCAN": {"bader_charge_without_and_with_the_hole_e": [1.66, 0.89], "species'_gain_of_bader_electrons_with_the_hole": 1.04, "range_of_the_like_atoms'_initial-state_shifts_from_this_one_eV": [-0.09, 0.16], "correction_for_the_hole's_images_already_included_eV": 0.0}}, {"line": "N 1s", "atom": "N2", "which_is": "N in H7NSi3, bonded to 3 Si, and to Mo of the surface", "atoms_like_it_with_itself": 1, "bond_lengths_ang": {"Si": [1.79, 1.81, 1.81], "surface Mo": [2.29]}, "height_over_the_clean_face's_outermost_heavy_atom_ang": 2.3, "binding_energy_eV": {"r²SCAN": 397.26, "RPBE": 397.3, "PBEsol": 397.47}, "shifts": [{"from": "free SiH3(NSi2H6)'s N bonded to 3 Si", "eV": {"r²SCAN": -1.98, "RPBE": -2.05, "PBEsol": -1.8}, "initial-state_part_in_r²SCAN_eV": 1.02, "final-state_part_in_r²SCAN_eV": -3.0}], "in_r²SCAN": {"bader_charge_without_and_with_the_hole_e": [-2.22, -1.74], "species'_gain_of_bader_electrons_with_the_hole": 0.91, "correction_for_the_hole's_images_already_included_eV": -0.01}}, {"line": "Mo 3d5/2", "atom": "Mo3", "which_is": "surface Mo bonded to 2 H and 10 Mo, and to Si of the species", "atoms_like_it_with_itself": 1, "bond_lengths_ang": {"H": [1.89, 1.99], "Mo": "2.73 to 3.19", "species Si": [2.53]}, "height_over_the_clean_face's_outermost_heavy_atom_ang": 0.1, "binding_energy_eV": {"r²SCAN": 227.78, "RPBE": 227.77, "PBEsol": 227.75}, "shifts": [{"from": "the substrate's own line", "eV": {"r²SCAN": -0.11, "RPBE": -0.12, "PBEsol": -0.15}, "initial-state_part_in_r²SCAN_eV": -0.07, "final-state_part_in_r²SCAN_eV": -0.04}], "in_r²SCAN": {"bader_charge_without_and_with_the_hole_e": [0.29, -0.2], "correction_for_the_hole's_images_already_included_eV": 0.0}}, {"line": "Mo 3d5/2", "atom": "Mo4", "which_is": "surface Mo bonded to H and 10 Mo", "atoms_like_it_with_itself": 3, "bond_lengths_ang": {"H": [2.01], "Mo": "2.64 to 3.15"}, "height_over_the_clean_face's_outermost_heavy_atom_ang": 0.0, "binding_energy_eV": {"r²SCAN": 227.73, "RPBE": 227.71, "PBEsol": 227.71}, "shifts": [{"from": "the substrate's own line", "eV": {"r²SCAN": -0.16, "RPBE": -0.18, "PBEsol": -0.19}, "initial-state_part_in_r²SCAN_eV": -0.04, "final-state_part_in_r²SCAN_eV": -0.12}], "in_r²SCAN": {"bader_charge_without_and_with_the_hole_e": [0.07, -0.36], "range_of_the_like_atoms'_initial-state_shifts_from_this_one_eV": [-0.01, 0.04], "correction_for_the_hole's_images_already_included_eV": 0.0}}, {"line": "Mo 3d5/2", "atom": "Mo5", "which_is": "surface Mo bonded to H and 10 Mo, and to Si of the species", "atoms_like_it_with_itself": 5, "bond_lengths_ang": {"H": [1.92], "Mo": "2.67 to 3.17", "species Si": [2.56]}, "height_over_the_clean_face's_outermost_heavy_atom_ang": 0.1, "binding_energy_eV": {"r²SCAN": 227.71, "RPBE": 227.7, "PBEsol": 227.69}, "shifts": [{"from": "the substrate's own line", "eV": {"r²SCAN": -0.19, "RPBE": -0.19, "PBEsol": -0.2}, "initial-state_part_in_r²SCAN_eV": -0.12, "final-state_part_in_r²SCAN_eV": -0.07}], "in_r²SCAN": {"bader_charge_without_and_with_the_hole_e": [0.14, -0.33], "range_of_the_like_atoms'_initial-state_shifts_from_this_one_eV": [-0.21, 0.05], "correction_for_the_hole's_images_already_included_eV": 0.0}}, {"line": "Mo 3d5/2", "atom": "Mo6", "which_is": "surface Mo bonded to 10 Mo, and to N of the species", "atoms_like_it_with_itself": 1, "bond_lengths_ang": {"Mo": "2.63 to 3.13", "species N": [2.29]}, "height_over_the_clean_face's_outermost_heavy_atom_ang": 0.0, "binding_energy_eV": {"r²SCAN": 227.79, "RPBE": 227.78, "PBEsol": 227.77}, "shifts": [{"from": "the substrate's own line", "eV": {"r²SCAN": -0.11, "RPBE": -0.12, "PBEsol": -0.12}, "initial-state_part_in_r²SCAN_eV": 0.01, "final-state_part_in_r²SCAN_eV": -0.12}], "in_r²SCAN": {"bader_charge_without_and_with_the_hole_e": [0.31, -0.19], "correction_for_the_hole's_images_already_included_eV": 0.0}}], "agreement_of_the_functionals": {"shifts_whose_sign_they_agree_on": 6, "shifts_whose_sign_they_disagree_on": 0, "their_mean_span": "0.11 eV, or 13% of the shifts' mean size"}, "clean_face's_top_atoms'_binding_energies_in_r²SCAN_eV": ["Mo bonded to 10 Mo, 0.0 Å deep: 227.71", "Mo bonded to 14 Mo, 2.1 Å deep: 228.03"], "structure": {"about": "In Å, with z along the outward normal. The atoms with lines are numbered, and the rest of the species and the slab's nearest atoms follow.", "cell_ang": [[10.891, 0.0, 0.0], [-3.63, 10.268, 0.0], [0.0, 0.0, 21.0]], "atoms": ["Si1 0.00 0.00 0.00", "N2 -1.53 -0.95 0.17", "Mo3 -2.43 1.73 -1.95", "Mo4 3.02 -6.00 -2.09", "Mo5 1.28 -0.89 -2.03", "Mo6 -1.52 -0.87 -2.11", "H 1.15 -1.14 -0.13", "H 0.30 0.54 1.35", "Si -2.94 0.17 -0.03", "Si -1.73 -2.73 0.04", "H -4.21 -0.84 -0.17", "H -3.29 0.69 1.32", "H -1.69 -3.31 1.40", "H -3.37 -2.97 -0.18", "H -0.05 -3.25 -0.32", "Mo -0.55 -3.45 -2.05", "Mo -3.30 -3.40 -2.00", "Mo -4.27 -0.80 -2.04", "H -3.71 2.68 -0.93", "H -0.97 2.65 -0.95", "Mo 0.31 1.67 -2.00", "Mo -2.42 -2.15 -4.23", "Mo 2.14 -7.25 -4.24", "Mo -0.59 0.45 -4.21", "Mo 3.94 -4.69 -4.22", "Mo 3.95 -0.84 -2.07", "Mo 2.15 -3.46 -2.06", "Mo 0.32 -2.13 -4.24", "Mo 2.13 0.45 -4.22", "Mo 5.74 -6.00 -2.10", "Mo -3.38 4.29 -2.08", "Mo -5.18 1.76 -2.05", "Mo -3.31 0.43 -4.23", "Mo 3.03 -2.13 -4.21", "Mo 1.21 -4.69 -4.22", "Mo 4.85 -7.25 -4.23", "Mo -4.22 3.00 -4.21", "Mo 3.03 1.72 -2.07", "Mo 4.83 -3.42 -2.08"]}, "run_times": ["the ground state of a slab in VASP, in PBEsol and then RPBE and then r²SCAN (77 atoms): 4,003 s on 16 vCPUs (AMD EPYC).", "a core hole of a slab in VASP, in PBEsol and then RPBE and then r²SCAN, 6 runs (77 atoms): 2,455 to 3,619 s each on 16 vCPUs (AMD EPYC, Intel Xeon)."]}